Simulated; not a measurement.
{"formula": "Zr2Zn3In", "space_group": "Fmmm", "property": "optical response and colour of a metal", "method": {"name": "r²SCAN", "program": "dft", "known_error": "In our tests on 21 metals, its reflectance near 633 nm missed the measured one by 4 percentage points in the median, but by 19 to 28 in copper, TiN and AuAl₂, and in an earlier test by 38 in VN."}, "notes": ["The spectrum is that of independent particles, without local fields or spin–orbit coupling. The free electrons' damping isn't calculated, but taken as 0.1 eV. The transitions between bands are smeared by 0.1 eV, and their lifetimes, which would smooth peaks and dips, are left out.", "A reflectance is a flat surface's at normal incidence, and the colour is that of its mirror reflection in daylight. They and ε are means over polarisations. The film is free-standing and has that mean ε, and the sunlight is AM1.5G. The sphere is far smaller than the wavelength, and a value for a range is a mean over photon energy. The dip is the lowest clear local minimum from 390 to 750 nm, and its place is only rough.", "The lowest plasmon is taken as the first energy at which ε₁ rises through zero with an ε₂ under 2, or under 5 if that zero is sharp. The strongest peak of energy loss can lie far higher. Over 8 eV ε₁ often grazes zero, so the plasmon can be many eV wide, and another zero could have counted. Its energy hasn't been tested against measurement."], "values": {"unscreened_plasma_energy_of_free_electrons_eV": 3.22, "least_unscreened_plasma_energy_over_polarisations_eV": 2.99, "polarisation_of_plasmon_and_onset": "along a", "lowest_plasmon_eV": 14.6, "interband_onset_eV": null, "reflectance_percent": {"450 nm": 41, "550 nm": 47, "633 nm": 50, "650 nm": 51}, "permittivity_at_633_nm": {"ε1": 3.3, "ε2": 18}, "dip_in_reflectance": {"wavelength_nm": 400, "reflectance_percent": 38}, "interband_ε2": {"0.5 eV": 35, "0.75 eV": 25, "1 eV": 25, "1.25 eV": 20, "1.5 eV": 22, "2 eV": 18, "3 eV": 11, "5 eV": 9.1}, "colour_CIELAB": {"L*": 74, "a*": 0, "b*": 7, "C*": 7}, "sunlight_absorbed_by_an_opaque_piece_percent": 50, "daylight_through_a_10_nm_film_percent": 28, "width_of_hyperbolic_range_eV": 0.0, "absorption_of_a_small_sphere_in_water_um2_per_um3": {"400 to 700 nm": 15, "700 to 1350 nm": 5.3}, "mean_interband_ε2_from_800_to_2500_nm": 25}, "structure": {"cell": {"a": 6.497, "b": 8.834, "c": 15.29}, "sites": [["Zr", "8f", 0.25, 0.25, 0.25], ["Zr", "8g", 0.2441, 0, 0], ["Zn", "8i", 0, 0, 0.1619], ["Zn", "16m", 0, 0.2428, 0.0806], ["In", "8i", 0, 0, 0.3342]], "relaxed_in": "r²SCAN", "starting_structure": "a calculated one from the Alexandria database"}, "ground_state": {"method": "r²SCAN", "program": "dft", "energy_above_hull_meV_per_atom": 27, "magnetic_order": "none"}, "notes_on_the_results": {"notes": ["The free electrons' plasma energy is 3.22 eV (3.5 along a, 3.0 along b and 3.1 along c). The plasmon is given for light polarised along a, where the crystal conducts best. That polarisation's ε₁ first rises through zero at 1.09 eV, but with an ε₂ of 24 that is too damped to count as a plasmon. The lowest zero that is sharp, or has little loss, is the plasmon at 14.60 eV.", "Up to 8 eV, the mean ε₂ of the transitions between bands has local peaks of 19 at 4.2 eV and 14 at 5.7 eV. For light polarised along a, the ε₂ of the transitions between bands is already over 1 at 0.3 eV, the lowest energy that is looked at, so no onset is given. A clear window, in which it stays under 1 just above the plasmon, is looked for only where the plasmon lies under 5 eV.", "At 633 nm, by axis, ε is −1.6 + 17i along a, 5.9 + 19i along b and 5.6 + 19i along c. Depending on the polarisation, it reflects 53% along a, 49% along b and 48% along c, a contrast of 5 points.", "The absorption of a small sphere of it in water has no strong, clear peak between 0.5 and 5 eV, but rises to 56 μm² per μm³ by 5 eV. The sphere's plasmon needs ε₁ near −3.5 and a small ε₂.", "From 1.52 eV to 2.36 eV, ε₁ is negative for one polarisation and positive for another, and that is the widest of several such stretches. But to count as hyperbolic it has to be larger in size than ε₂ in both, and no such range is 0.05 eV wide. Within that stretch it comes nearest at 1.84 eV, where ε is −2.0 + 19i along a, 7.0 + 20i along b and 6.5 + 19i along c."]}, "run_times": {"this_property": ["r²SCAN single point with independent-particle optics (12 atoms, 297 k-points, 159 bands, k·p interpolation between the k-points): 2.8 min on 4 vCPUs (AMD EPYC)."]}}